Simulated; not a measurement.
{"material": "amorphous SiO₂/largely crystalline HfO₂ with an oxide layer of Ge", "family": "dipole layers between amorphous silica and largely crystalline hafnia", "design": {"dopant": "Ge", "codopant": null, "share": 50}, "added_cations_1e14_per_cm2": {"Ge": 7.26}, "method": "Learned potentials made this structure. NEP89 quenched the two films, and PET-MAD relaxed them, and then, with every mass set to 25 u, melted the middle of the stack at 5000 K, held it at 3200 K for 4.5 ps, cooled it to 1400 K in 9 ps and then to 100 K, and relaxed it. r²SCAN at 500 eV (PAW, Γ point, dipole correction) then relaxed it for up to 12 steps, towards 0.12 eV/Å. Atoms tagged 0 stayed where the potentials put them, and those tagged 2 moved as one body. The undoped stacks' and crystalline oxides' values were calculated beforehand in the DFT code, with the same PAW files. A threshold shift is the vacuum step of a blank, which is the same stack with a layer of HfO₂, less this stack's.", "check_against_measurements": "This method missed its check: for six elements, differences between mean shifts were 0.32 V off, where 0.25 was allowed and predicting no change gives 0.44. That supports a large change's direction, and not its size. The other quantities are unchecked. No measured shift was compared for Ge.", "limits": "There is no silicon channel, gate metal or fixed charge, and the layer was put at the interface by hand. The potentials have no explicit long-range electrostatics. PET-MAD's energies favour large dipoles more than r²SCAN's do, so it probably exaggerates differences between layers. The slab's free faces can set its gap. The melt's height is fixed by an assumed volume for each oxide, which the added thickness mostly repeats.", "note": "This is one small glass. Its step scatters from glass to glass by 0.6 to 1.2 V, depending on the layer, so only the mean of many is a prediction. A state's shares are as the DFT code divides it among the atoms, and another division would give other shares.", "zero_of_the_shifts": "The blank only adds HfO₂ to HfO₂, which should shift nothing, yet its vacuum step lies 0.26 ± 0.05 V from that of the stack with no layer, for an unknown cause. So the zero of these shifts is unsure by about that much, and those from the blank were mostly more negative than the measured ones.", "threshold_shift_of_all_cells_V": {"mean": 0.011, "standard_error": 0.078, "cells": 122, "mean_from_the_stack_with_no_layer": 0.277}, "r2SCAN": {"vacuum_step_hafnia_less_silica_eV": -0.832, "slab_gap_eV": 3.597, "highest_filled_state_shares": {"Si": 0.0, "O": 0.95, "Hf": 0.05, "Ge": 0.0}, "lowest_empty_state_shares": {"Si": 0.04, "O": 0.57, "Hf": 0.1, "Ge": 0.29}, "threshold_shift_V": -1.085, "largest_force_left_eV_per_angstrom": 0.056, "dopants": {"Ge": {"effective_coordination_number": 4.04, "oxygen_bond_angstrom": 1.753, "share_of_its_oxygens_on_Si": 0.37, "share_of_its_oxygens_on_Hf": 0.44}}, "Si_O_Si_bridges": 41, "oxygens_on_one_Si": 14, "O_O_bonds": 0}, "structure_from_the_learned_potentials": {"cell_angstrom": [10.5, 10.5, 29.0], "elements": "Si Si O O Si O Si O O O O O Si O O O Si O O O O Si O O Si O O O O O Si O O O O O O Si O O Si O O O Si O O O O O O Si O Si O O O Si O Si Si O Si Si Si Si Si O Si O Si O O O O Hf O Hf O O Hf O O Hf Hf Hf O Hf Hf O Hf O O O O O O O O Hf Hf O O O Hf Hf O Hf O O O O O Hf O O Hf Hf O O O Hf O O O O O Hf O O O Hf Hf O O O O Hf Hf Hf O O O O O Ge O O O O O Ge O Ge O O Ge Ge O O O Ge O O O O Ge Ge", "tags": "111011001010100101001111001110011000111011100111001000000111101000000110222122221111121121111222212122212212221121122211112111211122212211212121111111111111111111111111", "positions_angstrom": [[8.256, 4.194, 15.21], [0.414, 5.946, 10.685], [9.866, 7.075, 10.003], [8.092, 8.083, 7.705], [0.269, 3.128, 9.01], [10.221, 5.513, 12.115], [3.524, 4.917, 7.73], [3.116, 3.634, 6.786], [4.228, 8.294, 9.662], [4.098, 6.416, 5.238], [4.088, 2.883, 11.25], [0.769, 2.7, 5.809], [1.649, 9.887, 12.1], [2.774, 8.664, 6.208], [2.64, 6.227, 7.371], [7.624, 1.228, 9.612], [5.498, 5.743, 5.871], [0.545, 4.636, 9.649], [1.29, 6.825, 5.283], [4.812, 10.078, 5.802], [1.946, 9.32, 10.571], [4.454, 4.29, 10.517], [1.89, 6.524, 11.142], [3.918, 0.271, 10.703], [6.309, 0.128, 5.997], [5.06, 5.32, 7.377], [8.563, 7.402, 13.002], [4.326, 5.312, 11.727], [3.438, 4.575, 9.296], [6.863, 2.955, 7.44], [2.055, 2.389, 6.765], [5.164, 1.928, 9.178], [4.611, 7.866, 12.078], [10.346, 6.828, 7.624], [1.585, 2.335, 8.324], [8.13, 5.674, 8.718], [0.571, 9.026, 12.944], [7.262, 0.262, 10.887], [6.121, 1.182, 11.64], [6.619, 6.899, 5.815], [9.312, 1.69, 14.498], [10.073, 2.3, 10.19], [6.277, 6.904, 10.049], [3.594, 10.123, 8.238], [2.75, 7.057, 5.977], [7.818, 5.327, 11.349], [5.98, 4.316, 9.916], [6.522, 9.338, 10.688], [6.418, 1.572, 5.237], [9.166, 7.465, 5.383], [8.725, 0.032, 11.558], [3.431, 10.082, 6.631], [10.021, 4.987, 5.872], [7.791, 7.989, 6.097], [2.642, 0.963, 6.267], [6.151, 4.342, 5.263], [6.517, 0.387, 7.582], [5.455, 8.102, 10.689], [1.054, 0.878, 11.926], [3.323, 9.619, 9.736], [4.824, 1.575, 10.719], [9.66, 3.036, 7.793], [7.064, 5.515, 9.957], [9.029, 7.041, 8.544], [10.364, 6.546, 6.013], [6.956, 3.012, 5.807], [6.589, 1.735, 8.467], [8.534, 3.008, 5.41], [9.867, 3.431, 6.218], [2.923, 1.78, 15.973], [8.688, 5.831, 12.586], [7.341, 9.453, 5.544], [5.98, 7.418, 23.756], [8.372, 9.167, 21.749], [3.173, 0.417, 23.704], [7.502, 6.704, 16.868], [5.651, 2.168, 21.945], [9.789, 0.414, 22.235], [5.98, 0.418, 23.757], [3.123, 9.169, 21.747], [9.574, 8.589, 14.175], [6.267, 10.212, 16.595], [10.405, 7.246, 15.29], [8.31, 10.427, 17.048], [8.257, 2.075, 19.469], [7.124, 9.167, 23.334], [7.164, 6.55, 18.734], [5.481, 0.644, 18.389], [4.538, 7.418, 22.23], [2.016, 4.008, 19.656], [3.172, 9.188, 19.695], [9.489, 6.152, 17.612], [4.119, 7.39, 20.074], [5.651, 5.667, 21.944], [3.122, 2.169, 21.747], [0.731, 0.414, 23.76], [3.122, 5.671, 21.748], [1.602, 8.098, 19.16], [8.421, 3.918, 23.709], [8.845, 5.653, 19.566], [1.876, 5.665, 23.335], [5.98, 3.919, 23.758], [0.401, 9.166, 21.947], [5.616, 7.258, 15.985], [7.125, 5.667, 23.335], [1.876, 2.165, 23.335], [8.082, 2.592, 15.092], [7.125, 2.166, 23.335], [0.73, 3.916, 23.763], [3.171, 3.917, 23.703], [7.869, 8.435, 15.722], [4.295, 5.351, 17.742], [8.372, 2.169, 21.75], [3.528, 6.002, 15.812], [8.057, 4.994, 13.828], [3.172, 7.418, 23.706], [9.788, 7.415, 22.235], [4.539, 3.918, 22.231], [3.749, 9.956, 17.843], [9.837, 3.667, 20.082], [6.195, 2.261, 19.32], [3.271, 5.534, 19.539], [0.4, 5.665, 21.948], [4.858, 1.614, 14.123], [9.329, 2.196, 12.961], [7.327, 0.076, 18.868], [0.4, 2.166, 21.95], [1.147, 2.23, 19.842], [4.72, 4.28, 20.021], [9.783, 0.729, 20.106], [0.732, 7.415, 23.76], [1.877, 9.164, 23.334], [9.788, 3.915, 22.236], [4.136, 9.504, 15.266], [8.421, 7.418, 23.709], [8.421, 0.416, 23.707], [4.559, 0.216, 20.093], [0.036, 9.232, 19.54], [4.54, 0.419, 22.232], [5.808, 4.007, 18.336], [5.65, 9.168, 21.944], [1.342, 10.162, 16.194], [8.372, 5.67, 21.75], [7.706, 4.081, 18.944], [2.991, 10.044, 13.01], [4.48, 10.446, 13.776], [6.043, 9.571, 13.759], [1.688, 0.158, 19.838], [3.017, 6.572, 13.938], [9.689, 7.42, 20.146], [0.28, 2.011, 15.089], [0.166, 5.824, 16.281], [9.787, 4.472, 15.621], [6.025, 8.895, 15.415], [1.761, 5.252, 16.485], [0.947, 2.042, 17.917], [4.36, 2.603, 15.501], [9.93, 1.341, 11.587], [8.785, 1.738, 17.578], [2.721, 7.654, 16.648], [5.267, 2.418, 17.044], [2.845, 9.322, 16.473], [9.649, 9.266, 17.812], [9.011, 0.111, 14.865], [7.185, 4.807, 16.308], [4.308, 4.255, 15.113], [1.289, 1.443, 16.361], [3.308, 6.613, 12.244]]}, "structure_after_r2SCAN": {"cell_angstrom": [10.5, 10.5, 29.0], "elements": "Si Si O O Si O Si O O O O O Si O O O Si O O O O Si O O Si O O O O O Si O O O O O O Si O O Si O O O Si O O O O O O Si O Si O O O Si O Si Si O Si Si Si Si Si O Si O Si O O O O Hf O Hf O O Hf O O Hf Hf Hf O Hf Hf O Hf O O O O O O O O Hf Hf O O O Hf Hf O Hf O O O O O Hf O O Hf Hf O O O Hf O O O O O Hf O O O Hf Hf O O O O Hf Hf Hf O O O O O Ge O O O O O Ge O Ge O O Ge Ge O O O Ge O O O O Ge Ge", "tags": "111011001010100101001111001110011000111011100111001000000111101000000110222122221111121121111222212122212212221121122211112111211122212211212121111111111111111111111111", "positions_angstrom": [[8.301, 4.164, 15.216], [0.445, 5.955, 10.658], [9.874, 7.081, 9.998], [8.092, 8.083, 7.705], [0.278, 3.145, 9.0], [10.286, 5.494, 12.093], [3.524, 4.917, 7.73], [3.116, 3.634, 6.786], [4.351, 8.306, 9.627], [4.098, 6.416, 5.238], [4.112, 2.895, 11.257], [0.769, 2.7, 5.809], [1.724, 9.917, 12.109], [2.774, 8.664, 6.208], [2.64, 6.227, 7.371], [7.649, 1.238, 9.59], [5.498, 5.743, 5.871], [0.566, 4.661, 9.604], [1.29, 6.825, 5.283], [4.812, 10.078, 5.802], [2.049, 9.296, 10.603], [4.462, 4.304, 10.516], [1.918, 6.54, 11.103], [4.01, 0.262, 10.693], [6.309, 0.128, 5.997], [5.06, 5.32, 7.377], [8.627, 7.386, 12.926], [4.338, 5.343, 11.71], [3.44, 4.568, 9.294], [6.863, 2.955, 7.44], [2.055, 2.389, 6.765], [5.175, 1.955, 9.178], [4.602, 7.906, 12.068], [10.346, 6.828, 7.624], [1.585, 2.335, 8.324], [8.13, 5.674, 8.718], [0.642, 9.065, 12.958], [7.307, 0.294, 10.885], [6.18, 1.234, 11.627], [6.619, 6.899, 5.815], [9.337, 1.667, 14.481], [10.083, 2.352, 10.2], [6.402, 6.922, 10.185], [3.594, 10.123, 8.238], [2.75, 7.057, 5.977], [7.895, 5.211, 11.35], [5.984, 4.346, 9.912], [6.571, 9.37, 10.723], [6.418, 1.572, 5.237], [9.166, 7.465, 5.383], [8.776, 0.055, 11.533], [3.431, 10.082, 6.631], [10.021, 4.987, 5.872], [7.791, 7.989, 6.097], [2.642, 0.963, 6.267], [6.151, 4.342, 5.263], [6.517, 0.387, 7.582], [5.52, 8.124, 10.727], [1.109, 0.888, 11.85], [3.404, 9.606, 9.742], [4.865, 1.597, 10.726], [9.66, 3.036, 7.793], [7.108, 5.501, 9.994], [9.029, 7.041, 8.544], [10.364, 6.546, 6.013], [6.956, 3.012, 5.807], [6.589, 1.735, 8.467], [8.534, 3.008, 5.41], [9.867, 3.431, 6.218], [2.937, 1.675, 15.558], [8.755, 5.799, 12.568], [7.341, 9.453, 5.544], [6.049, 7.422, 23.709], [8.442, 9.171, 21.702], [3.242, 0.422, 23.656], [7.568, 6.684, 16.82], [5.72, 2.172, 21.898], [9.859, 0.418, 22.187], [6.049, 0.422, 23.709], [3.192, 9.173, 21.699], [9.609, 8.562, 14.135], [6.34, 10.165, 16.58], [10.426, 7.181, 15.211], [8.388, 10.432, 17.027], [8.319, 2.083, 19.427], [7.193, 9.171, 23.286], [7.232, 6.568, 18.678], [5.537, 0.636, 18.346], [4.607, 7.422, 22.182], [2.086, 4.023, 19.687], [3.219, 9.204, 19.649], [9.55, 6.147, 17.578], [4.167, 7.402, 20.029], [5.72, 5.671, 21.897], [3.191, 2.173, 21.7], [0.8, 0.419, 23.712], [3.191, 5.675, 21.7], [1.649, 8.129, 19.089], [8.49, 3.923, 23.661], [8.895, 5.652, 19.531], [1.945, 5.669, 23.287], [6.049, 3.923, 23.711], [0.47, 9.17, 21.899], [5.675, 7.232, 15.937], [7.194, 5.671, 23.287], [1.945, 2.17, 23.287], [8.103, 2.568, 15.07], [7.194, 2.171, 23.287], [0.799, 3.92, 23.715], [3.24, 3.922, 23.655], [7.929, 8.402, 15.652], [4.345, 5.345, 17.698], [8.441, 2.173, 21.703], [3.591, 6.0, 15.79], [8.152, 5.016, 13.856], [3.241, 7.422, 23.658], [9.857, 7.42, 22.187], [4.608, 3.923, 22.183], [3.772, 10.006, 17.792], [9.907, 3.661, 20.018], [6.248, 2.259, 19.245], [3.334, 5.549, 19.502], [0.469, 5.67, 21.9], [5.082, 1.602, 14.127], [9.38, 2.197, 12.953], [7.41, 0.114, 18.825], [0.469, 2.17, 21.902], [1.224, 2.238, 19.8], [4.787, 4.295, 19.976], [9.856, 0.736, 20.052], [0.801, 7.42, 23.712], [1.946, 9.168, 23.286], [9.857, 3.919, 22.188], [4.203, 9.48, 15.232], [8.49, 7.422, 23.662], [8.491, 0.42, 23.66], [4.645, 0.197, 20.045], [0.081, 9.226, 19.51], [4.609, 0.423, 22.184], [5.848, 3.995, 18.29], [5.72, 9.173, 21.896], [1.383, 10.142, 16.181], [8.441, 5.674, 21.702], [7.743, 4.085, 18.931], [3.054, 10.162, 13.01], [4.561, 10.473, 13.784], [6.103, 9.556, 13.722], [1.752, 0.169, 19.842], [3.041, 6.591, 13.919], [9.754, 7.416, 20.1], [0.287, 1.989, 15.088], [0.212, 5.793, 16.244], [9.825, 4.409, 15.665], [6.094, 8.869, 15.372], [1.816, 5.25, 16.446], [1.259, 2.085, 17.846], [4.399, 2.591, 15.425], [9.982, 1.358, 11.575], [8.946, 1.723, 17.562], [2.798, 7.649, 16.633], [5.182, 2.401, 17.026], [2.899, 9.317, 16.432], [9.682, 9.232, 17.781], [9.042, 0.089, 14.827], [7.213, 4.772, 16.299], [4.341, 4.25, 15.066], [1.388, 1.43, 16.281], [3.318, 6.639, 12.227]]}, "run_times": ["melt and quench of 2 cells with the learned potential PET-MAD, 64 runs (168 atoms): 2,081 to 5,471 s each on 4 vCPUs (AMD EPYC, Intel Xeon).", "r²SCAN relaxation, 127 runs (168 atoms): 105 to 749 s each on 16 vCPUs (AMD EPYC, Intel Xeon).", "HSE06 single point, 4 runs (168 atoms): 431 to 1,491 s each on 16 vCPUs (AMD EPYC, Intel Xeon)."]}